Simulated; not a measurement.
{"formula": "SrCaMgAl", "space_group": "F-43m", "property": "optical response and colour of a metal", "method": {"name": "r²SCAN", "program": "dft", "known_error": "In our tests on 21 metals, its reflectance near 633 nm missed the measured one by 4 percentage points in the median, but by 19 to 28 in copper, TiN and AuAl₂, and in an earlier test by 38 in VN."}, "notes": ["The spectrum is that of independent particles, without local fields or spin–orbit coupling. The free electrons' damping isn't calculated, but taken as 0.1 eV. The transitions between bands are smeared by 0.1 eV, and their lifetimes, which would smooth peaks and dips, are left out.", "A reflectance is a flat surface's at normal incidence, and the colour is that of its mirror reflection in daylight. They and ε are means over polarisations. The film is free-standing and has that mean ε, and the sunlight is AM1.5G. The sphere is far smaller than the wavelength, and a value for a range is a mean over photon energy.", "The lowest plasmon is taken as the first energy at which ε₁ rises through zero with an ε₂ under 2, or under 5 if that zero is sharp. The strongest peak of energy loss can lie far higher. Over 8 eV ε₁ often grazes zero, so the plasmon can be many eV wide, and another zero could have counted. Its energy hasn't been tested against measurement."], "structure": {"cell": {"a": 7.868}, "sites": [["Sr", "4a", 0, 0, 0], ["Ca", "4b", 0.5, 0.5, 0.5], ["Mg", "4c", 0.25, 0.25, 0.25], ["Al", "4d", 0.75, 0.75, 0.75]], "relaxed_in": "r²SCAN", "starting_structure": "a calculated one from the Alexandria database"}, "values": {"unscreened_plasma_energy_of_free_electrons_eV": 4.26, "lowest_plasmon_eV": 10.59, "interband_onset_eV": null, "reflectance_percent": {"450 nm": 66, "550 nm": 65, "633 nm": 58, "650 nm": 57}, "permittivity_at_633_nm": {"ε1": -3.7, "ε2": 21}, "interband_ε2": {"0.5 eV": 71, "0.75 eV": 30, "1 eV": 16, "1.25 eV": 11, "1.5 eV": 16, "2 eV": 20, "3 eV": 5.6, "5 eV": 2.3}, "plasmonic_quality_−ε1/ε2_at_633_nm": 0.18, "colour_CIELAB": {"L*": 84, "a*": -4, "b*": -2, "C*": 4}, "sunlight_absorbed_by_an_opaque_piece_percent": 38, "daylight_through_a_10_nm_film_percent": 25, "absorption_of_a_small_sphere_in_water_um2_per_um3": {"400 to 700 nm": 24, "700 to 1350 nm": 8.1}, "mean_interband_ε2_from_800_to_2500_nm": 24}, "ground_state": {"method": "r²SCAN", "program": "dft", "energy_above_hull_meV_per_atom": 68, "magnetic_order": "none"}, "notes_on_the_results": {"notes": ["The mean ε₁ first rises through zero at 1.38 eV, but with an ε₂ of 13 that is too damped to count as a plasmon. The lowest zero that is sharp, or has little loss, is the plasmon at 10.59 eV.", "Up to 8 eV, the mean ε₂ of the transitions between bands has local peaks of 72 at 0.5 eV and 21 at 1.9 eV. It is already over 1 at 0.3 eV, the lowest energy that is looked at, so no onset is given. A clear window, in which it stays under 1 just above the plasmon, is looked for only where the plasmon lies under 5 eV.", "The absorption of a small sphere of it in water has no strong, clear peak between 0.5 and 5 eV, but rises to 204 μm² per μm³ by 5 eV. The sphere's plasmon needs ε₁ near −3.5 and a small ε₂."]}, "run_times": {"this_property": ["r²SCAN single point with independent-particle optics (4 atoms, 8×8×8 k-mesh, 61 bands, k·p interpolation between the k-points): 20 s on 4 vCPUs (AMD EPYC)."]}}